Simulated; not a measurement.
{"formula": "Ce2Te5", "space_group": "Cmcm", "property": "magnetic ground state among collinear orders", "method": {"name": "r²SCAN+rVV10", "program": "dft", "known_error": "On compounds of Ce, Yb and the actinides in our tests, it told rightly whether a magnet has a net moment or is an antiferromagnet in 29 of 41, and gave moments to 30 of 43 that have no magnetic order."}, "notes": ["The moments are spins alone, and a site's is that within a sphere whose radius is about 0.4 of its atom's shortest bond.", "A label such as Ce1 counts that element's sites, in the structure's order.", "The values with spin–orbit coupling rest on a further run, with no atom moved and the spins started along c. All the others leave it out. A small change in Ce's spin doesn't show that the coupling matters little.", "The polarisation is averaged over about 0.1 eV.", "r²SCAN leaves the 4f electron of trivalent Ce at the Fermi level, which can make an insulator a metal. A partly filled 4f shell has several states in r²SCAN, and a calculation can end in one that is up to 0.1 eV per atom above the lowest.", "r²SCAN+rVV10 can give a metal moments that are too large, or that the real one lacks, and can choose the wrong order.", "The moment on Ce is the spin alone, without the orbital moment, which opposes the spin and is usually larger."], "caution": "Some of these results are doubtful; see the notes after them.", "structure": {"cell": {"a": 4.444, "b": 44.371, "c": 4.444}, "sites": [["Ce", "4c", 0, 0.0986, 0.25], ["Ce", "4c", 0, 0.3073, 0.25], ["Te", "4c", 0, 0.1737, 0.25], ["Te", "4c", 0, 0.3806, 0.25], ["Te", "4c", 0, 0.542, 0.25], ["Te", "4c", 0, 0.75, 0.25], ["Te", "4c", 0, 0.9581, 0.25]], "relaxed_in": "r²SCAN+rVV10", "starting_structure": "a calculated one from the Materials Project"}, "values": {"magnetic_order": "ferromagnetic", "kind_of_order_is_decided_in_this_method": false, "net_moment_μB_per_formula_unit": 1.84, "magnetisation_T": 0.098, "site_moments_μB": {"Ce1": 0.97, "Ce2": 1.0, "Te1": -0.04, "Te2": -0.04, "Te4": -0.04}, "spin_polarisation_at_fermi_level_percent": 48, "with_spin_orbit": {"sizes_of_spin_moments_μB": {"Ce": 0.98}, "net_spin_moment_μB_per_formula_unit": 1.94}, "without_it_on_the_same_k_points": {"sizes_of_spin_moments_μB": {"Ce": 1.0}, "net_spin_moment_μB_per_formula_unit": 2.01}, "list_of_orders_from_another_structure_or_filling": [{"order": "spins opposed in all of the Ce1–Ce1 pairs at 4.42 Å, all at 4.45 Å, half of the Ce1–Ce2 pairs at 5.22 Å, half of the Ce2–Ce2 pairs at 5.97 Å, none of the Ce1–Ce1 pairs at 6.28 Å, none of the Ce2–Ce2 pairs at 6.28 Å and half of the Ce1–Ce1 pairs at 9.03 Å", "energy_meV_per_magnetic_atom": -91}, {"order": "spins opposed in none of the Ce1–Ce1 pairs at 4.42 Å, all at 4.45 Å, half of the Ce1–Ce2 pairs at 5.22 Å, half of the Ce2–Ce2 pairs at 5.97 Å, all of the Ce1–Ce1 pairs at 6.28 Å, all of the Ce2–Ce2 pairs at 6.28 Å and all of the Ce1–Ce1 pairs at 9.03 Å", "energy_meV_per_magnetic_atom": -50}, {"order": "spins opposed in none of the Ce1–Ce1 pairs at 4.42 Å, all at 4.45 Å, half of the Ce1–Ce2 pairs at 5.22 Å, half of the Ce2–Ce2 pairs at 5.97 Å, all of the Ce1–Ce1 pairs at 6.28 Å, all of the Ce2–Ce2 pairs at 6.28 Å and none of the Ce1–Ce1 pairs at 9.03 Å", "energy_meV_per_magnetic_atom": -41}, {"order": "parallel spins", "energy_meV_per_magnetic_atom": 0}]}, "ground_state": {"method": "r²SCAN+rVV10", "program": "dft", "energy_above_hull_meV_per_atom": 2}, "notes_on_the_results": {"notes": ["By their coarse meshes of k-points, the list's energies can be several meV off.", "The magnetic order is undecided, since the lowest states are too close to rank with confidence. One of them has opposed spins and no net moment, and the values are for another. The pairs that Te bridges at over 140° are Ce–Te–Ce at 6.28 Å (147 to 150°).", "This is the lowest state found from 15 collinear starts. The list's distances and energies, per Ce, are from rougher runs with fewer k-points, on the structure to which parallel spins first relaxed. With the two compared states relaxed and with the full k-points, the best other state lies 2.3 meV per Ce higher. The list leaves out further states, from −33 up.", "Parallel spins gain 64 meV per Ce by a distortion that changes the crystal's symmetry, to which an opposed order led, and the comparison allows for that. Much of that gain may come from another filling of the f orbitals, and not from the atoms' moves.", "The list is from before parallel spins gained 64 meV per Ce, so its differences hold much of that gain, and aren't couplings of the spins."]}}